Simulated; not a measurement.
{"formula": "CsNa8B21O36", "space_group": "I-4", "property": "point defect", "of": {"defect": "Na on Cs's site"}, "method": {"name": "r²SCAN supercell at one k-point, searched from several starting structures in PBEsol, corrected for its size, and set against HSE06's band edges", "program": "VASP 6.6.1, with our DFT code for the band edges and the permittivity, and pydefect 0.10.1 for the correction"}, "notes": ["Charges from +2 to −2 were calculated, in a supercell of 132 atoms whose images lie 11.1 Å apart. There, at one mean-value k-point, away from Γ, VASP relaxed 18 defect structures with PBEsol, and then, with r²SCAN, the best at each charge that the defect held. A relaxation stops, often at its first step in the second functional, once it is predicted to gain under 4 meV more in the first or 8 meV in the second, and that gain is counted. One that runs out of steps may have up to 50 meV left. The size correction (after Kumagai and Oba) uses a static permittivity of 7.7 to 8.4 by axis.", "An electron that might trap itself beside it wasn't sought. Only the nearest neighbours are listed, so longer bonds may be left out.", "The remaining notes are on the crystal's structure and ground state.", "The gap in r²SCAN is typically 20 to 30% too narrow, by our tests."], "caution": "Some of these results are doubtful; see the notes after them.", "structure": {"cell": {"a": 15.045, "c": 6.599}, "sites": [["Cs", "2a", 0, 0, 0], ["Na", "8g", 0.1025, 0.3925, 0.9528], ["Na", "8g", 0.1734, 0.2119, 0.262], ["B", "2c", 0, 0.5, 0.25], ["B", "8g", 0.0177, 0.7851, 0.4811], ["B", "8g", 0.0463, 0.7374, 0.8413], ["B", "8g", 0.0878, 0.6135, 0.0722], ["B", "8g", 0.1044, 0.2131, 0.7226], ["B", "8g", 0.1182, 0.7688, 0.1728], ["O", "8g", 0.0258, 0.4225, 0.3735], ["O", "8g", 0.0414, 0.8021, 0.2892], ["O", "8g", 0.0501, 0.2436, 0.8709], ["O", "8g", 0.0559, 0.6407, 0.8878], ["O", "8g", 0.0708, 0.1952, 0.5305], ["O", "8g", 0.0722, 0.7503, 0.626], ["O", "8g", 0.1034, 0.7909, 0.9629], ["O", "8g", 0.1286, 0.6708, 0.2031], ["O", "8g", 0.193, 0.2024, 0.7541]], "relaxed_in": "r²SCAN", "starting_structure": "a calculated one from the Open Quantum Materials Database"}, "values": {"stable_charges": null, "transition_levels": null, "formation_energy_with_fermi_level_at_valence_band_top_eV": null, "formation_energy_with_fermi_level_in_mid_gap_eV": null}, "ground_state": {"method": "r²SCAN", "program": "our DFT code", "energy_above_hull_meV_per_atom": 0, "magnetic_order": "none"}, "notes_on_the_results": {"notes": ["The band edges are HSE06's, by our DFT code, 6.6 eV apart. Aligned by the mean electrostatic potential, HSE06's valence-band top lies 0.90 eV below r²SCAN's, and its conduction-band bottom 0.18 eV above r²SCAN's, whose gap is 5.48 eV with the supercell's settings. Unless it is said below, a deep level stays put while those edges move, so its depth changes by that edge's shift.", "The defect's levels aren't settled, since at a charge of +2 a run didn't finish or didn't settle.", "The study goes on without counting those runs of the defect, so none of the numbers below is settled. That leaves no calculated state at a charge of +2, though one there may be stable. It may lie far lower, so any formation energy below may be far too high, and any charge beyond those that were calculated is a guess. As the Fermi level rises through the gap, the defect's charge goes from +1 to 0, then −1. (+1/0) lies 1.68 eV above the valence-band top and 4.88 eV below the conduction-band bottom: its hole traps itself on a single O (one with 2 B and 1 Na neighbours). That comes from the closed shell's own orbital, counted from the band edge, which avoids the self-interaction that spreads such a carrier. This level moves with that edge, so HSE06's shift is no part of its depth. This study doesn't try the perfect crystal, which may trap a hole as deeply by itself. (0/−1) lies 6.32 eV above the valence-band top and 0.23 eV below the conduction-band bottom.", "At a charge of 0, it has 6 O at 2.31 to 3.86 Å and 6 B at 2.99 to 4.10 Å, where Cs had 12 O at 3.52 to 3.84 Å and 12 B at 4.01 to 4.15 Å (of which 6 B are now 4.37 to 5.88 Å away and 6 O are now 4.50 to 5.75 Å away), and lies 1.9 Å off the site. At a charge of −1, with one unpaired electron and 40% of the atoms' spin on one Na, it has 5 O at 2.39 to 3.95 Å and 6 B at 3.02 to 3.93 Å, where Cs had 12 O at 3.52 to 3.84 Å and 12 B at 4.01 to 4.15 Å (of which 6 B are now 4.42 to 5.59 Å away and 7 O are now 3.91 to 5.32 Å away), and lies 1.5 Å off the site, and 2 Na atoms have moved 0.7 to 0.9 Å towards the defect's site. At a charge of +1 the defect has the trapped hole. 83% of its orbital is on one O. The O's 2 bonds to B, of 1.42 Å, lengthen by between 0.11 and 0.14 Å, and its bond to Na, of 2.25 Å, lengthens by 0.17 Å. Farther out, one Na at 3.81 Å moves most, by 0.44 Å outwards.", "Formation energy, not settled: 0.73 eV with the Fermi level in mid-gap (−0.95 eV at the valence-band top and 0.49 eV at the conduction-band bottom), under the conditions of growth that favour the defect most, with chemical potentials, counted from the elements at 0 K, of −2.59 eV for Na and −2.88 eV for Cs, in equilibrium with solid Na₃B₇O₁₂ from the Materials Project. Under the conditions that favour it least, it costs 0.01 eV more. Where the energy is below zero, the defect would form until it had moved the Fermi level.", "At a charge of +1 the defect can capture an electron from the conduction-band bottom, which frees 4.88 eV. Its luminescence isn't settled, since its levels aren't, so these numbers are only for information. The atoms then move, by 4.3 amu^½ Å in mass-weighted distance, and give 1.62 eV to phonons, so the emission peaks at 3.26 eV. Of that relaxation, 0.48 eV is the correction for the cell's size, mostly for the ions' polarisation beyond it. The motion and its forces are only those within the cell. By the forces that set off that motion, the phonons' mean energy is 118 meV, and so the Huang–Rhys factor is 14. That makes the band 1.03 eV wide at half its height in the cold, and 1.04 eV at 300 K. The two states' parabolas cross 1.6 eV up, which is the classical barrier to capture without light. Any error in HSE06's gap passes into these energies.", "At a charge of +2 at least one starting structure didn't settle, or rearranged the whole cell, and is left out."], "on_the_method": {"known_error": "This sort of defect wasn't checked systematically, but donors' levels deeper than 0.1 eV were 0.4 eV from measured ones on average, and anion vacancies' 0.6 eV; formation energies were 0.5 eV off for Schottky and Frenkel pairs, nearly all in halides, and a like calculation of neutral oxygen vacancies was 0.8 eV off."}}, "run_times": {"this_property": ["Our DFT code, r²SCAN single point (66 atoms, 24 k-points): 8 s on 16 vCPUs (AMD EPYC).", "Our DFT code, HSE06 single point (66 atoms, 3×3×3 k-mesh): 4.5 min on 32 vCPUs (Intel Xeon).", "Our DFT code, r²SCAN single point with band energies (66 atoms, 24 k-points, bands at 4 k-points): 14 s on 16 vCPUs (AMD EPYC).", "Our DFT code, r²SCAN DFPT Γ-point phonons, permittivity and Born charges with their ground state (66 atoms, 24 k-points): 1.9 h on 16 vCPUs (AMD EPYC).", "pydefect, finite-size charge corrections, 28 runs: 2 to 5 s each on 4 vCPUs, summing to 77 s.", "Its runs, timed or not, include those on the perfect crystal, and any on an element, but not those behind its hull of competing phases."]}}